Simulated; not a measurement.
{"formula": "Ba3Pb(SO4)4", "space_group": "Pm", "property": "relaxed structure and formation energy", "method": {"name": "r²SCAN", "program": "our DFT code", "known_error": "On oxides and halides in our tests, it missed measured formation enthalpies by 0.07 eV per atom and volumes by 1% on average. Its competing phases and elements may have used any of our builds. Put on one zero, their energies agreed within 0.13 meV per atom in nine of ten, but about one magnetic run in fifty ended in another state."}, "notes": ["A learned potential took the relaxation's first steps, and DFT finished it. No distortion of lower symmetry was looked for, except any that an order of spins or orbitals brings, so the crystal may be unstable against one.", "The values with spin–orbit coupling rest on a further run, with no atom moved. All the others leave it out. In our tests on six compounds, our DFT code and VASP differed by 0.01 eV per atom on average in the coupling's effect on the formation energy.", "The hull is built from a list of measured and predicted phases of these elements, in the same method. Most of those were relaxed by a learned potential and then loosely by DFT, which in a few left the potential's cell as it was.", "Without spin–orbit coupling, which lowers free atoms of Tl, Pb, Bi and Po, the cohesive energy is too high.", "A label such as Ba1 counts that element's sites, in the structure's order.", "The formation energy is relative to bcc Ba, fcc Pb, orthorhombic S₈ and O₂ molecules.", "Our list of phases has no other structure of this formula, so none was compared.", "The relaxed crystal is itself among the listed phases, one from the Materials Project.", "The gap in r²SCAN is typically 20 to 30% too narrow, by our tests.", "With spin–orbit coupling a gap in r²SCAN is usually too narrow, so it needn't be nearer the real one than the gap without."], "values": {"formation_energy_eV_per_atom": -2.234, "energy_above_hull_meV_per_atom": 3, "cohesive_energy_eV_per_atom": 4.99, "band_gap_eV": 5.57, "gap_is_direct": true, "least_direct_gap_eV": 5.57, "density_g_per_cm3": 4.89, "volume_Å3_per_atom": 14.19, "magnetic_order": "none", "formation_energy_with_spin_orbit_eV_per_atom": -2.217, "band_gap_with_spin_orbit_eV": 4.59, "least_direct_gap_with_spin_orbit_eV": 4.65, "dimensions_of_bonding": 3, "is_polar": true, "nearest_neighbours_Å": {"S–O": 1.46, "Ba–O": 2.7, "Pb–O": 2.7}, "neighbours": {"Ba1 and Ba2": "12 O at 2.70 to 3.31 Å [1 more O at 3.80 to 3.87 Å]", "Ba3": "10 O at 2.76 to 3.01 Å [2 more O at 3.37 Å]", "Pb": "10 O at 2.70 to 3.01 Å [2 more O at 3.39 Å]", "S1, S2, S3 and S4": "4 O at 1.46 to 1.50 Å", "O1, O7 and O10": "1 S at 1.48 to 1.49 Å and 3 Ba at 2.77 to 3.07 Å", "O2 and O3": "1 S at 1.46 to 1.47 Å and 1 Ba at 2.70 to 2.79 Å", "O4": "1 S at 1.48 Å, 1 Ba at 2.77 Å and 2 Pb at 3.01 Å", "O5": "1 S at 1.47 Å and 3 Ba (1 at 2.76 and 2 at 3.28 Å)", "O6 and O8": "1 S at 1.47 to 1.48 Å, 1 Pb at 2.72 Å (S–O–Pb 135 to 161°) and 2 Ba at 3.08 to 3.31 Å", "O9, O11 and O12": "1 S at 1.49 to 1.50 Å, 2 Ba at 2.77 to 2.94 Å and 1 Pb at 2.70 to 2.92 Å"}, "shortest_distances_of_other_pairs_Å": {"Ba–S": 3.51}, "lowest_mixture_of_other_formulas": [{"formula": "BaSO4", "space_group": "Pnma", "share_of_atoms": 0.75, "formation_energy_eV_per_atom": -2.453, "structure_is_from": "the Materials Project"}, {"formula": "PbSO4", "space_group": "Pnma", "share_of_atoms": 0.25, "formation_energy_eV_per_atom": -1.587}], "energy_above_that_mixture_meV_per_atom": 3}, "structure": {"cell": {"a": 7.12, "b": 5.447, "c": 8.781, "beta": 90.29}, "sites": [["Ba", "1a", 0, 0, 0], ["Ba", "1a", 0.1798, 0, 0.4975], ["Ba", "1b", 0.4993, 0.5, 0.8649], ["Pb", "1b", 0.6783, 0.5, 0.3672], ["S", "1a", 0.5274, 0, 0.1206], ["S", "1a", 0.6541, 0, 0.6073], ["S", "1b", 0.0288, 0.5, 0.744], ["S", "1b", 0.1503, 0.5, 0.2449], ["O", "1a", 0.4, 0, 0.9864], ["O", "1a", 0.4244, 0, 0.2638], ["O", "1a", 0.7437, 0, 0.7582], ["O", "1a", 0.7905, 0, 0.4813], ["O", "1b", 0.2313, 0.5, 0.0912], ["O", "1b", 0.2968, 0.5, 0.3656], ["O", "1b", 0.8879, 0.5, 0.8672], ["O", "1b", 0.9429, 0.5, 0.5916], ["O", "2c", 0.0285, 0.2799, 0.264], ["O", "2c", 0.1511, 0.2794, 0.762], ["O", "2c", 0.5321, 0.2224, 0.5917], ["O", "2c", 0.6504, 0.2221, 0.1115]], "relaxed_in": "r²SCAN", "before_relaxation": {"source": "a calculated one from the Materials Project", "space_group": "Pm", "cell": {"a": 7.207, "b": 5.528, "c": 8.904, "beta": 90.11}, "sites": [["Ba", "1a", 0, 0, 0], ["Ba", "1a", 0.1818, 0, 0.499], ["Ba", "1b", 0.5005, 0.5, 0.8689], ["Pb", "1b", 0.6788, 0.5, 0.3706], ["S", "1a", 0.5309, 0, 0.1232], ["S", "1a", 0.6528, 0, 0.6187], ["S", "1b", 0.0302, 0.5, 0.7464], ["S", "1b", 0.1513, 0.5, 0.2474], ["O", "1a", 0.3925, 0, 0.9986], ["O", "1a", 0.4438, 0, 0.2727], ["O", "1a", 0.7349, 0, 0.7707], ["O", "1a", 0.7934, 0, 0.497], ["O", "1b", 0.2353, 0.5, 0.0962], ["O", "1b", 0.2946, 0.5, 0.3692], ["O", "1b", 0.8902, 0.5, 0.8693], ["O", "1b", 0.9452, 0.5, 0.5952], ["O", "2c", 0.0294, 0.2812, 0.2654], ["O", "2c", 0.1518, 0.2807, 0.764], ["O", "2c", 0.5316, 0.221, 0.6006], ["O", "2c", 0.6524, 0.2207, 0.107]]}}, "notes_on_the_results": {"notes": ["Through its 12 O, Ba1 shares faces with 2 Ba, edges with 6 Ba, 2 Pb and 5 S, and corners with 2 S. Through its 12 O, Ba2 shares faces with 2 Pb, edges with 6 Ba, 2 Pb and 5 S, and corners with 2 S. Through its 10 O, Ba3 shares faces with 2 Ba, edges with 4 Ba, 2 Pb and 3 S, and corners with 2 Ba and 4 S. Through its 10 O, Pb shares faces with 2 Ba, edges with 6 Ba and 3 S, and corners with 2 Pb and 4 S. Through its 4 O, each S shares edges with 1 to 5 Ba and 0 to 2 Pb, and corners with 1 to 4 Ba and 0 to 2 Pb.", "No moments survive from a start with parallel spins.", "The band gap is direct, at the zone-boundary point k = (0, 0.5, 0). The conduction bands are as low at the zone-boundary point k = (0.5, 0.5, 0), to within 0.01 eV. Here k is in the reciprocal axes of the conventional cell."]}, "run_times": {"relaxation_and_ground_state": ["The learned potential PET-MAD, first guess at the structure, which DFT may not use (24 atoms): 19 s on 4 vCPUs (AMD EPYC).", "Our DFT code, r²SCAN single point (24 atoms, 32 k-points, spin-polarised): 8 s on 16 vCPUs (AMD EPYC).", "Our DFT code, r²SCAN single point (24 atoms, 24 k-points): 28 s on 4 vCPUs (Intel Xeon).", "Our DFT code, r²SCAN relaxation, 2 runs (24 atoms): 11 s (32 k-points, 7 steps) and 17 s (120 k-points, 2 steps) on 16 vCPUs (AMD EPYC).", "Our DFT code, r²SCAN single point with band energies, 2 runs (24 atoms, 32 k-points): 10 s (bands at 22 k-points) and 15 s (bands at 76 k-points) on 16 vCPUs (AMD EPYC).", "Our DFT code, r²SCAN+SOC single point with band energies, 2 runs (24 atoms, 24 k-points): 26 s (with a search for the band edges over many further k-points) and 44 s (bands at 13 k-points) on 16 vCPUs.", "Together these used 38 vCPU-minutes."]}}